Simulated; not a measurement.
{"formula": "Y4AuC2", "space_group": "Cmcm", "property": "orbital make-up of the electronic states", "method": {"name": "r²SCAN, with Löwdin's projections of the states", "program": "our DFT code", "known_error": "In our tests on 61 crystals, our DFT code and VASP agreed within 0.05 eV on a centre and 1 point on a share nine times in ten, but another choice of orbitals often changes a share by 10 to 60% of itself, and typically moves a centre by 0.1 eV, or by 0.3 for an early metal's d and 0.7 for a metal's p."}, "notes": ["Our DFT code projects the states on free atoms' orbitals, made orthogonal by Löwdin's method, and our own script averages over energy, so counts and shares are approximate.", "A shell's centre is the mean energy of the middle 80% of its filled states, over all its element's atoms, and its marks are the means around their 10% and 90% points. Its count includes its share of the bonds, so a formally empty shell has one too.", "Energies are from the Fermi level, and states are counted down to −12 eV, or −17 for Y 4d and C 2p. A shell may have gaps between its marks, so its centre is a mean and needn't be a level. Weight in a distant band can pull a mark far out, and the centre too.", "Densities of states are of both spins, and are converged to about 5%, except beside narrow peaks and in dips. Those at the Fermi level are averaged over about 0.1 eV, so beside a steep edge they take in its tail.", "The rest of the states lies in shells that aren't named, such as most elements' outer s, or in no orbital, as between the atoms. Most metals' empty p shells aren't projected on, so their neighbours' counts and shares take in part of that weight.", "The d shell of Y is wide enough to take in part of the neighbours' states, so its weight in the filled states and at the Fermi level can be too high.", "These states are calculated without spin–orbit coupling, which would split Au 5d.", "The remaining notes are on the crystal's structure and ground state.", "r²SCAN can give a metal moments that are too large, or that the real one lacks, and can choose the wrong order."], "caution": "The crystal's structure or ground state is in some doubt; see the notes after the results.", "values": {"filled_shells": {"Y 4d": {"electrons_per_atom": 1.9, "centre_eV": null, "lower_mark_eV": null, "upper_mark_eV": -0.2}, "Au 5d": {"electrons_per_atom": 9.6, "centre_eV": -5.04, "lower_mark_eV": -5.3, "upper_mark_eV": -4.7}, "C 2p": {"electrons_per_atom": 3.4, "centre_eV": -1.49, "lower_mark_eV": -2.6, "upper_mark_eV": -0.7}}, "states_at_the_fermi_level_per_eV_per_atom": 0.47, "mean_states_per_eV_per_atom_in_ranges_from_the_fermi_level": {"−1.5 to 0 eV": 0.84, "−0.3 to 0 eV": 0.71, "0 to 0.3 eV": 0.41, "0 to 1.5 eV": 0.53}, "shares_at_the_fermi_level_percent": {"Y 4d": 68, "C 2p": 11, "Au 5d": 1, "the rest": 20}, "states_at_the_fermi_level_per_eV_per_atom_of_its_element": {"Y 4d": 0.55, "Au 5d": 0.038, "C 2p": 0.18}}, "structure": {"cell": {"a": 3.694, "b": 12.224, "c": 12.95}, "sites": [["Y", "4a", 0, 0, 0], ["Y", "4c", 0, 0.4289, 0.25], ["Y", "8f", 0, 0.2644, 0.6041], ["Au", "4c", 0, 0.1129, 0.25], ["C", "8f", 0, 0.3645, 0.0616]], "relaxed_in": "r²SCAN", "starting_structure": "a calculated one from the Alexandria database"}, "ground_state": {"method": "r²SCAN", "program": "our DFT code", "energy_above_hull_meV_per_atom": 62, "magnetic_order": "antiferromagnetic", "kind_of_order_is_decided_in_this_method": false}, "notes_on_the_results": {"notes": ["Part of Y 4d lies far down, among the s bands, which pull its lower mark down to −7.1 eV, and can pull its centre too, which comes out at −1.99 eV, so neither is given as a value.", "Within 1.5 eV of the Fermi level the density of states, per eV and atom and averaged over about 0.1 eV, is highest (1.59) at −1.15 eV. It stays above half of that from −1.48 to −0.93 eV. Within 1.5 eV of the Fermi level it is lowest (0.27) at −0.70 eV.", "The remaining notes are on the crystal's structure and ground state.", "The magnetic order is undecided, since the lowest states are too close to rank with confidence."]}, "run_times": {"this_property": ["Our DFT code, r²SCAN single point with density of states (28 atoms, 90 k-points, 540-point k-mesh for the density of states, spin-polarised): 8.0 min on 16 vCPUs (Intel Xeon)."]}}